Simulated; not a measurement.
{"formula": "La2WO6", "space_group": "Pmn2_1", "property": "point defect", "of": {"defect": "Zr on La's site", "site": ["La", "2a", 0, 0.0371, 0]}, "method": {"name": "r²SCAN supercell at one k-point, searched from several starting structures in PBEsol, relaxed in VASP, given its energies by single points in our DFT code, corrected for its size, and set against HSE06's band edges", "program": "VASP 6.6.1 for the supercells' structures, with our DFT code for their energies, our DFT code for the band edges and the permittivity, and pydefect 0.10.1 for the correction", "known_error": "Twenty donors' levels were 0.15 eV from measured ones on average, but the seven deeper than 0.1 eV were 0.4 off and the worst 1.4; formation energies were 0.5 eV off for Schottky and Frenkel pairs, nearly all in halides, and a like calculation of neutral oxygen vacancies was 0.8 eV off. All those tests but the oxygen vacancies' had VASP's energies for the supercells, and not our DFT code's. The cells weren't relaxed again in our DFT code, which would usually change the energies only slightly. A capture's relaxation and emission peak are more sensitive to that."}, "notes": ["Places off the site weren't searched at a charge of +1, and so small an ion may lie lower at one. Only the nearest neighbours are listed, so longer bonds may be left out. In such a compound of W, HSE06's gap may be too wide as well as too narrow, and the levels' depths err with it. The edges' error also passes into the formation energies of charged states, and of those with a shallow or localised carrier.", "The remaining notes are on the crystal's structure and ground state.", "A real form can lie above another if it is made at high pressure or temperature. DFT can also misrank two forms, as r²SCAN puts rutile above anatase, and hcp Co above bcc.", "In a wide-gap oxide of Ti, V, Nb, Ta, Mo or W, the gap in r²SCAN is typically 0 to 15% below the measured edge of absorption, by our tests."], "caution": "Some of these results are doubtful; see the notes after them.", "values": {"host_band_gap_eV": 4.34, "stable_charges": [1, 0], "further_charges_may_be_stable": true, "transition_levels": [{"charges": "+1/0", "above_valence_band_eV": 3.48, "below_conduction_band_eV": 0.86, "kind": "electron localised at the defect"}], "formation_energy_with_fermi_level_at_valence_band_top_eV": {"+1": -2.96, "0": 0.52}, "formation_energy_with_fermi_level_in_mid_gap_eV": -0.79, "growth_for_these_energies": {"favours_the_defect": "most", "chemical_potentials_from_elements_at_0_K_eV": {"Zr": -4.53, "La": -4.63}, "in_equilibrium_with": ["elemental W", "solid La₂W₂O₉ (structure by analogy)", "solid La₂Zr₂O₇ from the Materials Project"]}, "unpaired_electrons": {"+1": 0, "0": 1}, "capture_of_a_carrier": {"charge_before": 0, "captures": "hole", "zero_phonon_line_eV": 3.48, "relaxation_energy_eV": 0.96, "mean_phonon_energy_meV": 72, "huang_rhys_factor": 13.3, "classical_barrier_to_nonradiative_capture_eV": 1.65, "emission_peak_if_radiative_eV": 2.52, "emission_width_at_300_K_eV": 0.66}}, "structure": {"cell": {"a": 16.578, "b": 8.89, "c": 5.529}, "sites": [["La", "2a", 0, 0.0371, 0], ["La", "2a", 0, 0.7106, 0.4158], ["La", "4b", 0.1598, 0.0059, 0.5065], ["La", "4b", 0.1811, 0.3411, 0.0371], ["W", "2a", 0, 0.2492, 0.5205], ["W", "4b", 0.1682, 0.7299, 0.989], ["O", "2a", 0, 0.0077, 0.5414], ["O", "2a", 0, 0.4482, 0.5373], ["O", "4b", 0.0794, 0.2117, 0.2743], ["O", "4b", 0.0837, 0.2139, 0.7565], ["O", "4b", 0.0957, 0.874, 0.17], ["O", "4b", 0.0996, 0.7709, 0.7283], ["O", "4b", 0.1108, 0.5828, 0.1494], ["O", "4b", 0.2296, 0.572, 0.8593], ["O", "4b", 0.2416, 0.798, 0.231], ["O", "4b", 0.2449, 0.8608, 0.7701]], "relaxed_in": "r²SCAN", "starting_structure": "a measured one from the Crystallography Open Database"}, "ground_state": {"method": "r²SCAN", "program": "our DFT code", "energy_above_hull_meV_per_atom": 7, "magnetic_order": "none"}, "notes_on_the_results": {"notes": ["Charges from +1 to −1 were calculated, in a supercell of 108 atoms whose images lie 10.5 Å apart. There, at one mean-value k-point, away from Γ, VASP relaxed twelve defect structures with PBEsol, and then, with r²SCAN, the best at each charge that the defect held. A relaxation stops, often at its first step in the second functional, once it is predicted to gain under 4 meV more in the first or 8 meV in the second, and that gain is counted. One that runs out of steps may have up to 50 meV left. The size correction (after Kumagai and Oba) uses a static permittivity of 18 to 25 by axis. Of three sites it is on the one that is lowest at a charge of +1, by 0.67 and 1.18 eV in PBEsol. Its other charges were started only there, and on another site its levels may differ. Of the four sites that La has, only three were calculated.", "Aligned by the mean electrostatic potential, HSE06's valence-band top lies 0.70 eV below r²SCAN's, and its conduction-band bottom 0.43 eV above r²SCAN's, whose gap is 3.21 eV with the supercell's settings. These values leave out spin–orbit coupling, which narrows the ground state's gap by 0.04 eV. Unless it is said below, a deep level stays put while those edges move, so its depth changes by that edge's shift.", "The formation energies and levels are from single points in our DFT code with r²SCAN, at the same k-point, on the structures that VASP relaxed: the perfect cell's and the defect's at charges of +1, 0 and −1, and also as the trapped electron distorts it. The elements' energies are our DFT code's too, as the chemical potentials are. The structures, the spins, the orbitals that decide which states count and the relaxation that follows a capture are VASP's. So are r²SCAN's own gap and band edges above, and the energy by which the perfect crystal traps a carrier, which therefore compares only roughly with the energies here.", "At the level (+1/0) the electron is localised on a single W (one with 6 O neighbours). Its energy is taken from the orbital that it fills, in the distorted cell with that orbital empty, since r²SCAN would spread it out, and moves with the conduction-band bottom from r²SCAN to HSE06. It isn't known whether the defect can turn negative, since no starting structure put a second electron into the first one's distortion.", "At a charge of +1, it has 7 O at 2.10 to 2.29 Å, where La had 7 O at 2.35 to 2.55 Å. At a charge of 0 the defect has the localised electron. 70% of its orbital is on one W, with 14% in all on two O nearby. The W's 6 bonds to O, of 1.76 to 2.16 Å, lengthen by between 0.00 and 0.11 Å.", "At a charge of 0 the defect can capture a hole from the valence-band top, which frees 3.48 eV. The atoms then move, by 2.3 amu^½ Å in mass-weighted distance, and give 0.96 eV to phonons, so the emission peaks at 2.52 eV. Of that relaxation, 0.26 eV is the correction for the cell's size, mostly for the ions' polarisation beyond it. The motion and its forces are only those within the cell. By the forces that set off that motion, the phonons' mean energy is 72 meV, and so the Huang–Rhys factor is 13. That makes the band 0.62 eV wide at half its height in the cold, and 0.66 eV at 300 K. The two states' parabolas cross 1.6 eV up, which is the classical barrier to capture without light. Any error in HSE06's gap passes into these energies. Stiff modes rule the phonons' mean energy, so the Huang–Rhys factor is a lower bound. The hole is taken from its band's edge, though by this method it first traps itself in this crystal, by 0.93 eV, which would lower the zero-phonon line by as much. In our tests in GaN, this method's emission peaks were 0.15 to 0.9 eV too low.", "Where Zr has a partly filled d or f shell, its levels are less sure, since r²SCAN misplaces such a shell. At a charge of −1 the extra electrons spread widely from each of the search's usual starting structures that settled in PBEsol, whose conduction band lies too low. So four distorted starting structures were relaxed again at a k-point where that band lies 0.16 eV higher. None gave a settled structure with those electrons localised in the gap. A DX centre isn't ruled out.", "By this method an electron also traps itself in the perfect crystal, by 0.62 eV, so no more than the rest of its depth binds it to the defect.", "O₂ is taken as no richer than at 1000 K and 1 bar, and all else is at 0 K. With the Fermi level less than 2.96 eV above the valence-band top its energy is below zero, so it would form until it had pushed the Fermi level back.", "The remaining notes are on the crystal's structure and ground state.", "The crystal lies 7 meV per atom above another structure of this formula, one from the Materials Project in space group P2_12_12_1."]}, "run_times": {"this_property": ["Our DFT code, r²SCAN single point, 6 runs: from 43 s (54 atoms, 12 k-points) to 4.3 min (108 atoms, 1 k-point, charged cell) on 4 vCPUs, summing to 11 min.", "Our DFT code, HSE06 single point with band energies (54 atoms, 8 k-points, bands at 2 k-points): 6.3 min on 32 vCPUs (AMD EPYC).", "Our DFT code, r²SCAN single point with band energies (54 atoms, 30 k-points, bands at 4 k-points): 30 s on 16 vCPUs (AMD EPYC).", "Our DFT code, r²SCAN single point with band energies (54 atoms, 30 k-points, bands at 12 k-points): 2.1 min on 4 vCPUs (Intel Xeon).", "Our DFT code, r²SCAN DFPT Γ-point phonons, permittivity and Born charges with their ground state (54 atoms, 12 k-points, further k-points of its own for the field's response): 8.0 min on 16 vCPUs (AMD EPYC).", "pydefect, finite-size charge corrections, 19 runs: 2 to 6 s each on 4 vCPUs, summing to 53 s.", "Its runs, timed or not, include those on the perfect crystal, and any on an element, but not those behind its hull of competing phases."]}}